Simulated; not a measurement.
{"formula": "LaRu2", "space_group": "Fd-3m", "property": "relaxed structure and ground state", "method": {"name": "PBEsol", "program": "dft", "in_general": "The crystal is relaxed with density functional theory in a plane-wave PAW code, using PBEsol, a GGA functional, with spin. DFT starts from a learned potential's guess (PET-MAD or PET-OMat) where that lies near the starting structure, and from the starting structure too where the guess goes far. A few collinear magnetic orders are tried wherever a moment survives, and the relaxation keeps the starting symmetry unless such an order lowers it. All this is at 0 K, for perfectly ordered crystals, without zero-point energy, spin–orbit coupling, a Hubbard U or long-range dispersion forces."}, "structure": {"origin_choice": 2, "cell": {"a": 7.601}, "sites": [["La", "8a", 0.125, 0.125, 0.125], ["Ru", "16d", 0.5, 0.5, 0.5]], "relaxed_in": "PBEsol", "starting_structure": "a measured one from the Crystallography Open Database", "before_relaxation": {"space_group": "Fd-3m", "origin_choice": 2, "cell": {"a": 7.71}, "sites": [["La", "8a", 0.125, 0.125, 0.125], ["Ru", "16d", 0.5, 0.5, 0.5]]}}, "values": {"volume_Å3_per_atom": 18.3, "density_g_per_cm3": 10.32, "formation_energy_eV_per_atom": -0.058, "band_gap_eV": 0.0, "magnetic_order": "none"}, "measured": ["Measured at an unlisted temperature: a = 7.710 Å (Dewees et al., Journal of the Less-Common Metals 86, L9, 1982; COD 1523459). The relaxed volume is 4.2% smaller."], "notes_on_the_results": {"notes": ["Relaxed LaRu₂: space group Fd-3m, 6 atoms in the primitive cell, 18.30 Å³ per atom, 10.32 g/cm³", "Neighbours: La has 12 Ru at 3.15 Å and 4 La at 3.29 Å. Ru has 6 Ru at 2.69 Å and 6 La at 3.15 Å [icosahedron].", "Formation energy: −0.058 eV per atom, from double hcp La (space group P6_3/mmc) and hcp Ru (space group P6_3/mmc).", "Magnetism: no moments. No lower state came from starting with parallel or opposed spins.", "Band gap (PBEsol): none, so it is a metal. The density of states at the Fermi level, averaged over about 0.1 eV, is 1.27 per eV per atom."]}, "run_times": {"this_calculation": ["PBEsol single point, 17 runs: from 3 s (6 atoms, 7×7×7 k-mesh, light settings) to 24 s (12 atoms, 216 k-points, spin-polarised, light settings) on 4 vCPUs, summing to 2.1 min.", "PBEsol relaxation (6 atoms, 7×7×7 k-mesh, 5 steps): 5 s on 4 vCPUs (AMD EPYC).", "PBEsol single point with band energies (6 atoms, 432 k-points, bands at 72 k-points): 5 s on 4 vCPUs (AMD EPYC).", "Together these used 9.1 vCPU-minutes."]}}